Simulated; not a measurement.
{"formula": "HfO2", "space_group": "Pbcn", "property": "electric field gradients and quadrupole couplings", "method": {"name": "r²SCAN", "program": "dft", "known_error": "In our tests on 74 crystals, 83 quadrupole couplings of various elements lay typically 10% from the measured ones, and within 25% four times in five, though small ones can be far off."}, "notes": ["The gradients are for atoms at rest. Vzz is the tensor's principal value of largest size. A coupling is the size of eQVzz/h, for the isotope's tabulated quadrupole moment Q (Stone, IAEA, INDC(NDS)-0833, 2021).", "Spin–orbit coupling is left out, which can move the gradients at and beside Hf. In our tests it moved some heavy elements' by next to nothing, and Bi's in Bi₂Se₃ by over half.", "The remaining notes are on the crystal's structure and ground state.", "The gap in r²SCAN is typically 20 to 30% too narrow, by our tests."], "caution": "Some of these results are doubtful; see the notes after them.", "values": {"sites": {"Hf": {"Vzz_1e21_V_per_m2": 11.6, "asymmetry": 0.9, "isotope": "177Hf", "quadrupole_coupling_size_MHz": 947, "highest_NQR_line_MHz": 185}, "O": {"Vzz_1e21_V_per_m2": -1.83, "asymmetry": 0.26, "Vzz_axis": "at 88° to its shortest bond (to Hf)", "isotope": "17O", "quadrupole_coupling_size_MHz": 1.13, "highest_NQR_line_MHz": 0.335}}}, "structure": {"cell": {"a": 4.904, "b": 5.741, "c": 5.223}, "sites": [["Hf", "4c", 0, 0.1779, 0.25], ["O", "8d", 0.2253, 0.1072, 0.5778]], "relaxed_in": "r²SCAN", "starting_structure": "a calculated one from the Alexandria database"}, "ground_state": {"method": "r²SCAN", "program": "dft", "energy_above_hull_meV_per_atom": 27, "magnetic_order": "none"}, "notes_on_the_results": {"notes": ["By Löwdin's projections, O's p orbital along the axis of Vzz holds 1.71 electrons, and the two across it 1.66 each on average. These counts move charge from anions to cations, so they compare only between sites with like neighbours, and to about 0.03 electron. In our tests an imbalance of under 0.2 electron followed the gradient poorly.", "Where the asymmetry is near 1, Vzz's sign and axis say little.", "The remaining notes are on the crystal's structure and ground state.", "The crystal lies 27 meV per atom above another structure of this formula, a measured one (COD 1528988) in space group P2_1/c."]}, "run_times": {"this_property": ["r²SCAN single point with electric field gradients (12 atoms, 256 k-points): 17 s on 4 vCPUs (AMD EPYC).", "r²SCAN single point (12 atoms, 256 k-points): 20 s on 4 vCPUs (AMD EPYC).", "Together these used 2.5 vCPU-minutes."]}}